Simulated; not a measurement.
{"property": "binding energies and charge levels of a defect pair", "host": "bixbyite In₂O₃", "formula": "In2O3", "space_group": "Ia-3", "defect": "F on a site of O next to Ga on a site of In", "symbol": "F_O–Ga_In", "method": "The defects' values and the gaps are calculated by DFT, and not measured. The main ones are the hybrid HSE06's, with PBE0's and r²SCAN's beside them where those were obtained. The program is the DFT code, a plane-wave PAW code, at 420 eV, with one mean-value k-point in each supercell. In every functional the cell is held at r²SCAN's lattice, and the host's sites and the distances between them are r²SCAN's. At each charge r²SCAN relaxed many starts in the small cell (sites, bonds made or broken, spins and random moves), and the best of those in the main cell. HSE06 then relaxed the best few at the charges that might be stable, with further starts where a carrier might settle on one atom. PBE0, whose gap is wider, relaxed HSE06's lowest states again. Charged cells have Kumagai and Oba's correction (Phys. Rev. B 89, 195205), by our own code, with the static permittivity. Band edges are the perfect crystal's in the same functional, a hybrid's from a coarse mesh plus r²SCAN's change to a fine one, and they aren't shifted to the measured gap. As a check of the size, r²SCAN's lowest structures were relaxed again in the large cell. There is no spin–orbit coupling, dispersion term or vibrational energy. Each run's spin is collinear and fixed. Open shells with no net spin were tried only on dangling bonds in a covalent crystal, or where some moments had turned over by themselves. Holes on separate anions were mostly tried only with parallel spins, so their net spin is undecided.", "known_error": "Against 60 measured levels of pairs, most of them in Si and none a deep one in an oxide, this method's HSE06 missed by 0.09 eV on average and by at most 0.42, so close levels or spins may be in the wrong order, and 14 of the 60 came out metastable or at or beyond a band's edge. Against 18 measured binding energies HSE06 missed by 0.21 eV on average and by at most 0.74, nearly always binding too strongly. Other functionals' values weren't checked against measurements. Levels in wide-gap oxides and nitrides are probably less sure, since they move with the share of exact exchange. The large cell moved about 95% of r²SCAN's levels and bindings by 0.09 eV or less, though it tends to move a layered host's further. Searching 61 defects again, with three times the random moves, found a lower state in HSE06 for 5 of them, by 0.2 to 0.5 eV, and at 7 of 183 stable charges.", "definitions": "The two parts are nearest neighbours of their kinds of site, and an interstitial lies beside its partner or on an atom beside it. A binding energy is the separate parts' energy less the pair's, so it's positive where they attract. At a fixed charge the parts share it in the cheapest way that their counted states allow, which may leave a hole (h⁺) or an electron (e⁻) to the crystal. At a given Fermi level each has its own stable charge, and electrons come and go at that level. A neutral defect is the lowest of its neutral state and its charged ones with their carriers given to the crystal, at the band's edge or self-trapped. Each charge has the lowest sites, shape and spin that were found for it, so a level may join states on unlike sites. Levels are thermodynamic. Stable charges, structures and unlabelled values are HSE06's. A level at or just beyond an edge is of a localised state, and may lie inside the real gap, above all where HSE06's is too narrow. Another functional's values are for the same charges, from its own valence band, and may lie outside its own gap. They're left out where no such state was obtained in it, or its lowest isn't counted. A state isn't counted if a carrier has over 30% of its weight spread on the far half of the atoms, so shallow, hydrogen-like levels are missing, and such a donor or acceptor shows as charged across the gap. Nor is one in which the host breaks down at an extreme charge, by joining its anions with more holes than the parts bring or by further atoms leaving their sites, though most that have a milder charge's shape do count, as do most pairs with v_O at +2. Such states weren't searched in full. A state's energy is its cell's less the perfect cell's, with its electrons exchanged at the valence band's top and no reservoir for its atoms. Its nearest atoms are in Å from its middle. An atom's moment is the spin in its share of the cell, which can be a neighbour's dangling bond's. A small v is a vacancy.", "band_gap_eV": {"HSE06": 2.6, "PBE0": 3.3, "r2SCAN": 1.66}, "binding_energies": {"at_fixed_charge": [{"reaction": "F_O(+1) + Ga_In(0) → F_O–Ga_In(+1)", "binding_eV": {"HSE06": 0.17, "PBE0": 0.18, "r2SCAN": 0.17, "r2SCAN_in_the_large_cell": 0.16}}], "by_fermi_level_in_HSE06": [{"fermi_level": "the host's own trapped hole's", "reaction": "F_O(+1) + Ga_In(+1) + e⁻ → F_O–Ga_In(+1)", "binding_eV": {"HSE06": 0.05}}, {"fermi_level": "mid-gap", "reaction": "F_O(+1) + Ga_In(0) → F_O–Ga_In(+1)", "binding_eV": {"HSE06": 0.17}}, {"fermi_level": "the conduction band's bottom", "reaction": "F_O(+1) + Ga_In(0) → F_O–Ga_In(+1)", "binding_eV": {"HSE06": 0.17}}], "between_neutral_defects_in_HSE06": {"binding_eV": {"HSE06": 0.17}, "with_their_carriers_in_the_crystal": ["F_O–Ga_In(+1)", "F_O(+1)"]}, "further_apart_in_r2SCAN": {"charge": 1, "about": "Some pairings beyond nearest neighbours, on the nearest pair's kinds of site, each relaxed once at its spin, with no search. A negative energy means that it's bound more strongly.", "pairings": [{"sites_apart_Å": 3.83, "energy_above_the_nearest_pair_eV": {"r2SCAN": 0.28}}, {"sites_apart_Å": 4.03, "energy_above_the_nearest_pair_eV": {"r2SCAN": 0.3}}, {"sites_apart_Å": 4.28, "energy_above_the_nearest_pair_eV": {"r2SCAN": 0.29}}, {"sites_apart_Å": 4.3, "energy_above_the_nearest_pair_eV": {"r2SCAN": 0.26}}, {"sites_apart_Å": 4.31, "energy_above_the_nearest_pair_eV": {"r2SCAN": 0.3}}, {"sites_apart_Å": 4.34, "energy_above_the_nearest_pair_eV": {"r2SCAN": 0.28}}, {"sites_apart_Å": 4.78, "energy_above_the_nearest_pair_eV": {"r2SCAN": 0.31}}, {"sites_apart_Å": 4.98, "energy_above_the_nearest_pair_eV": {"r2SCAN": 0.24}}]}}, "stable_charges_in_HSE06": [1], "charge_transition_levels": [], "parts_alone": {"F_O": {"stable_charges_in_HSE06": [1], "charge_transition_levels": []}, "Ga_In": {"stable_charges_in_HSE06": [1, 0], "charge_transition_levels": [{"transition": "(+1/0)", "above_valence_band_eV": {"HSE06": 0.24, "PBE0": 0.62}, "below_conduction_band_in_HSE06_eV": 2.36}]}}, "states": [{"method": "HSE06", "charge": 1, "stable_for_fermi_levels_eV": [0.0, 2.6], "net_spin_μB": 0, "structure": "One F lies on a 4-fold site of O, with 3 In at 2.18 to 2.28 Å, 1 Ga at 2.67 Å and 4 O at 2.71 to 2.81 Å. One Ga lies on a 6-fold site of In, with 5 O at 1.90 to 2.09 Å. Those two atoms are 2.67 Å apart.", "energy_eV": {"HSE06": 1573.544}, "of_which_Kumagai_Oba_correction_eV": 0.078, "nearest_atoms": ["F 0.85 0.71 -0.75", "Ga -0.85 -0.71 0.75", "O -1.68 -1.69 2.14", "O 0.19 0.44 1.97", "O 0.53 -1.92 -0.05", "O -1.90 0.81 -0.05", "O -2.12 -1.80 -0.52", "In 1.85 -1.03 -1.59", "In -0.81 1.97 -1.55", "In 1.47 1.98 1.05", "O 0.22 3.29 -0.19", "O 2.92 0.54 -2.52"]}], "search": {"charges_tried": [-1, 0, 1], "r2SCAN_relaxations_in_the_small_cell": 133, "r2SCAN_relaxations_in_the_main_cell": 6, "HSE06_relaxations": 3}, "host_crystal": {"lattice": "relaxed in r²SCAN", "primitive_cell_Å": ["5.0785 5.0785 5.0785", "5.0785 -5.0785 -5.0785", "-5.0785 5.0785 -5.0785"], "atoms_Å": ["In 0.0000 0.0000 0.0000", "In 0.0000 5.0785 0.0000", "In 0.0000 0.0000 -5.0785", "In 5.0785 0.0000 0.0000", "In -2.1945 5.0785 -2.5393", "In 7.2731 0.0000 -2.5393", "In 2.1945 0.0000 -2.5393", "In 2.8840 5.0785 -2.5393", "In 2.5393 2.8840 0.0000", "In 2.5393 2.1945 -5.0785", "In 7.6178 2.1945 0.0000", "In -2.5393 2.8840 -5.0785", "In 0.0000 2.5393 -7.2731", "In 5.0785 2.5393 2.1945", "In 5.0785 2.5393 -2.8840", "In 0.0000 2.5393 -2.1945", "O 0.9685 1.4232 -3.7361", "O 4.1100 3.6553 -1.3424", "O -0.9685 3.6553 -3.7361", "O 6.0471 1.4232 -1.3424", "O 0.9685 8.7339 -1.3424", "O 4.1100 -3.6553 -3.7361", "O -0.9685 6.5017 -1.3424", "O 6.0471 -1.4232 -3.7361", "O 1.3424 6.0471 -3.6553", "O 3.7361 -0.9685 -1.4232", "O 1.3424 4.1100 -1.4232", "O 3.7361 0.9685 -3.6553", "O 3.7361 6.0471 3.6553", "O 1.3424 -0.9685 -8.7339", "O 3.7361 4.1100 1.4232", "O 1.3424 0.9685 -6.5017", "O 1.4232 6.4210 0.9685", "O 3.6553 -1.3424 -6.0471", "O 3.6553 6.4210 -0.9685", "O 1.4232 -1.3424 -4.1100", "O 3.6553 3.7361 -4.1100", "O 1.4232 1.3424 -0.9685", "O 1.4232 3.7361 -6.0471", "O 3.6553 1.3424 0.9685"], "static_permittivity_in_r2SCAN_xx_yy_zz": [10.5, 10.5, 10.5], "supercells": {"small": {"atoms": 80, "nearest_image_Å": 10.2}, "main": {"atoms": 160, "nearest_image_Å": 14.4, "matrix": [[-1, 1, 0], [-1, -1, -2], [-1, -2, -1]], "k_point": [-0.02, 0.52, -0.25]}, "large": {"atoms": 320, "nearest_image_Å": 17.6}}}, "notes_on_the_results": {"notes_with_values_in_HSE06_unless_they_name_another_method": ["In HSE06 the host traps a hole by itself, 0.11 eV from the band's edge, so a further one that a defect holds no more than 0.05 eV deeper isn't counted."]}, "run_times": ["search of many r²SCAN relaxations, four at a time, in the small cell, 6 runs (80 atoms): 469 to 1,040 s each on 16 vCPUs (AMD EPYC).", "r²SCAN relaxation, in the main cell, 15 runs: 64 to 161 s each on 8 vCPUs (AMD EPYC).", "HSE06 band edges, in the primitive cell (40 atoms): 15 s on 32 vCPUs (AMD EPYC).", "r²SCAN band edges, in the primitive cell, 2 runs (40 atoms): 7 to 12 s each on 32 vCPUs (AMD EPYC).", "HSE06 relaxation, in the main cell, 4 runs: 6 to 7 s each on one H100.", "r²SCAN relaxation, in the large cell: 54 s on 32 vCPUs (AMD EPYC).", "r²SCAN relaxation, in the large cell: 6 s on one H100.", "PBE0 relaxation, in the main cell, 2 runs: 7 s each on one H100.", "PBE0 band edges, in the primitive cell (40 atoms): 12 s on 32 vCPUs (AMD EPYC)."]}